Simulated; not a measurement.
{"formula": "C10H11N3O2", "space_group": "P-1", "property": "refractive index and optical absorption", "method": {"name": "r²SCAN+rVV10 by independent particles, moved to HSE06's gap, without excitons, local fields, phonons or spin–orbit coupling", "program": "dft", "known_error": "In our tests on three crystals of molecules or rare-gas atoms the refractive index was 6 to 9% too high, partly because their relaxed cells are denser than the measured ones."}, "notes": ["Local fields, which are strong in a molecule or a molecular ion, would lower the index most along its bonds, and can halve the birefringence, though they hardly changed a carbonate's.", "The onsets rest on HSE06's gap, which is too narrow in such crystals, and leave out excitons, which lower a real edge and so take back much of that error, or reverse it. In our two tests, that gap lay 0.3 and 0.4 eV above the measured edge of absorption.", "Coordinates of k are in the reciprocal axes of the conventional cell."], "caution": "Some of these results are doubtful; see the notes after them.", "structure": {"cell": {"a": 7.321, "b": 7.83, "c": 8.922, "alpha": 109.65, "beta": 94.86, "gamma": 90.68}, "sites": [["C", "2i", -0.0075, 0.1988, 0.4276], ["C", "2i", 0.0815, 0.1749, 0.2875], ["C", "2i", 0.1047, 0.3226, 0.2324], ["C", "2i", 0.1443, 0.007, 0.2023], ["C", "2i", 0.1846, 0.3, 0.0944], ["C", "2i", 0.2256, 0.9832, 0.0616], ["C", "2i", 0.2462, 0.129, 0.0006], ["C", "2i", 0.3318, 0.2579, 0.7978], ["C", "2i", 0.4153, 0.1874, 0.6398], ["C", "2i", 0.4509, 0.3383, 0.5733], ["H", "2i", 0.0588, 0.4552, 0.2998], ["H", "2i", 0.1291, 0.8924, 0.2429], ["H", "2i", 0.2005, 0.4146, 0.0543], ["H", "2i", 0.1954, 0.3088, 0.7808], ["H", "2i", 0.3237, 0.0798, 0.5556], ["H", "2i", 0.3263, 0.4104, 0.5623], ["H", "2i", 0.3527, -0.0143, 0.7991], ["H", "2i", 0.4166, 0.3712, 0.8821], ["H", "2i", 0.447, 0.562, 0.3479], ["H", "2i", 0.4551, 0.8746, 0.3422], ["H", "2i", 0.4981, 0.7145, 0.5444], ["O", "2i", 0.2616, 0.6854, 0.0392], ["O", "2i", 0.347, 0.7722, 0.8488], ["N", "2i", 0.0813, 0.7786, 0.4577], ["N", "2i", 0.2814, 0.8039, 0.9791], ["N", "2i", 0.3172, 0.112, 0.8636]], "relaxed_in": "r²SCAN+rVV10", "starting_structure": "a measured one from the Crystallography Open Database"}, "values": {"refractive_index_at_long_wavelengths": 1.84, "electronic_permittivity": 3.38, "refractive_index_at_589_nm": 1.96, "refractive_index_at_589_nm_by_polarisation": {"at 33° from a": 1.53, "at 6° from b": 2.07, "at 31° from c": 2.21}, "birefringence_at_long_wavelengths": 0.582, "birefringence_at_589_nm": 0.688, "abbe_number": null, "onset_of_direct_absorption_at_1_per_μm_eV": 2.65, "onset_above_band_gap_eV": 0.11, "onset_of_direct_absorption_at_10_per_μm_eV": 2.9, "direct_absorption_at_589_nm_per_μm": 0, "efficiency_of_an_ideal_solar_cell_0.5_μm_thick_by_direct_absorption_percent": 7.9}, "ground_state": {"method": "r²SCAN+rVV10", "program": "dft", "energy_above_hull_meV_per_atom": 319, "magnetic_order": "none"}, "notes_on_the_results": {"notes": ["Every transition is moved up by 0.73 eV, which makes the least direct gap 2.60 eV, as in HSE06. The band gap in HSE06 is 2.54 eV, and without phonons nothing is absorbed between the two.", "The transition across r²SCAN+rVV10's least direct gap, at the zone-boundary point k = (0.5, 0, 0), is forbidden or nearly so: its Kane energy 2|p|²/m is under 0.01 eV. The first transition at that point whose mean Kane energy is 1 eV or more lies 1.71 eV higher.", "Some polarisation reaches 1 per μm at 2.62 eV, but from 3.51 to 3.97 eV none does, and only at 4.41 eV do they all. The first polarisation lies at 11° from b and the last at 31° from a, 88° apart. In between, the strongest absorption falls back to 0.00 per μm, at 3.68 eV.", "Up to 10 eV, the mean ε₂, smoothed by 0.1 eV, has 8 peaks, of which the lowest in energy and the most prominent are 3.2 at 3.0 eV, 7.0 at 4.5 eV, 2.0 at 6.9 eV and 2.5 at 9.1 eV.", "The mean index rises by 0.1775 from 656 to 486 nm, for an Abbe number of 5.4, which doesn't count, since the crystal absorbs at or near those wavelengths.", "Sunlight (AM1.5G) offers 5.7 mA/cm² above the band gap of 2.54 eV, of which a film 500 nm thick on a mirror, with no reflection at its front, absorbs 3.8 by direct transitions. With only the radiative loss of a perfect absorber with that gap, a film's efficiency would be 7.9%.", "A weaker band lies below the main absorption, and the onset at 1 per μm may be either's.", "The remaining notes are on the crystal's structure and ground state.", "Its volume ends 9% smaller than in the measured structure from which it began. The calculation leaves out thermal and zero-point expansion.", "In our tests on crystals of molecules, so narrow a gap in r²SCAN+rVV10 was typically 25 to 40% narrower than HSE06's, which may itself be too narrow."]}, "run_times": {"this_property": ["HSE06 single point with band energies (52 atoms, 24 k-points, bands at 4 k-points): 55 s on 32 vCPUs (Intel Xeon).", "r²SCAN+rVV10 single point with independent-particle optics (52 atoms, 36 k-points, 198 bands, k·p interpolation between the k-points): 31 s on 16 vCPUs (AMD EPYC).", "r²SCAN+rVV10 single point with independent-particle optics (52 atoms, 36 k-points, 1 k-point for the optics, 67 empty bands): 26 s on 16 vCPUs (AMD EPYC).", "Together these used 45 vCPU-minutes."]}}